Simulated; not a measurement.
{"formula": "NaIn2PuI6", "space_group": "R3", "property": "relaxed structure and formation energy", "method": {"name": "r²SCAN+rVV10", "program": "dft", "known_error": "On compounds of Pa to Cm in our tests, with or without rVV10, it missed over 50 measured formation enthalpies by 0.07 to 0.08 eV per atom and 147 volumes by 2.2% on average."}, "notes": ["A learned potential took the relaxation's first steps, and DFT finished it. No distortion of lower symmetry was looked for, except any that an order of spins or orbitals brings, so the crystal may be unstable against one.", "The values with spin–orbit coupling rest on a further run, with no atom moved and the spins started along c. All the others leave it out. With Pa to Cm we haven't tested the coupling's effect on the formation energy against measurement, and it can differ much between functionals and between programs.", "The hull is built from a list of measured and predicted phases of these elements, in the same method. Most of those were relaxed by a learned potential and then loosely by DFT, which in a few left the potential's cell as it was.", "In our tests the cohesive energies of Th to Cm missed by up to 1 eV per atom.", "The density takes Pu's mass number as 244.", "A label such as In1 counts that element's sites, in the structure's order.", "The formation energy is relative to bcc Na, fcc In, distorted δ-Pu (not its usual form, antiferromagnetic in r²SCAN+rVV10, unlike the real metal) and solid I₂.", "Our list of phases has no other structure of this formula, so none was compared.", "A partly filled 5f shell has several states in r²SCAN, and a calculation can end in one that is up to 0.1 eV per atom above the lowest, with another gap and another ranking of the magnetic orders.", "The moments on plutonium are the spins alone, without the orbital moment, which opposes the spin and is usually as large or larger. The real moments on plutonium, and their order, may be quite different, or they may vanish. With five 5f electrons plutonium's real moment is about 1 μB at most, and with six it is zero, so a larger spin here doesn't mean a larger real moment.", "Plutonium has no stable isotope, so this crystal is radioactive.", "r²SCAN+rVV10 can choose the wrong magnetic order, or give one to a crystal that really has none."], "caution": "Some of these results are doubtful; see the notes after them.", "values": {"formation_energy_eV_per_atom": -1.023, "energy_above_hull_meV_per_atom": 45, "cohesive_energy_eV_per_atom": 2.91, "band_gap_eV": 0.95, "gap_is_direct": false, "least_direct_gap_eV": 1.02, "density_g_per_cm3": 4.92, "volume_Å3_per_atom": 42.43, "magnetic_order": "ferromagnetic", "kind_of_order_is_decided_in_this_method": false, "net_moment_μB_per_formula_unit": 5.0, "formation_energy_with_spin_orbit_eV_per_atom": -0.998, "band_gap_with_spin_orbit_eV": 0.85, "dimensions_of_bonding": 3, "is_polar": true, "nearest_neighbours_Å": {"Pu–I": 3.08, "Na–I": 3.12, "In–I": 3.47}, "neighbours": {"Na": "6 I (3 at 3.12 and 3 at 3.20 Å) [NaI₆ octahedron, angles 86 to 100°]", "In1": "6 I at 3.47 Å [InI₆ octahedron, angles 76 to 109°]", "In2": "6 I (3 at 3.48 and 3 at 3.49 Å)", "Pu": "6 I (3 at 3.08 and 3 at 3.10 Å) [PuI₆ octahedron, angles 87 to 95°]", "I1": "1 Pu at 3.10 Å, 1 Na at 3.12 Å and 2 In at 3.47 and 3.48 Å", "I2": "1 Pu at 3.08 Å, 1 Na at 3.20 Å and 2 In at 3.47 and 3.49 Å"}, "lowest_mixture_of_other_formulas": [{"formula": "InI", "space_group": "Cmcm", "share_of_atoms": 0.4, "formation_energy_eV_per_atom": -0.522, "structure_is_from": "the Materials Project"}, {"formula": "PuI3", "space_group": "Cmcm", "share_of_atoms": 0.4, "formation_energy_eV_per_atom": -1.414, "structure_is_from": "the Materials Project"}, {"formula": "NaI", "space_group": "Fm-3m", "share_of_atoms": 0.2, "formation_energy_eV_per_atom": -1.472, "structure_is_from": "the Materials Project"}], "energy_above_that_mixture_meV_per_atom": 45}, "structure": {"cell": {"a": 8.436, "c": 20.655}, "sites": [["Na", "3a", 0, 0, 0], ["In", "3a", 0, 0, 0.2072], ["In", "3a", 0, 0, 0.7155], ["Pu", "3a", 0, 0, 0.5057], ["I", "9b", 0.0216, 0.6235, 0.2632], ["I", "9b", 0.0628, 0.3288, 0.0935]], "relaxed_in": "r²SCAN+rVV10", "before_relaxation": {"source": "a calculated one from the Alexandria database", "space_group": "R3", "cell": {"a": 8.46, "c": 21.879}, "sites": [["Na", "3a", 0, 0, 0], ["In", "3a", 0, 0, 0.1998], ["In", "3a", 0, 0, 0.7057], ["Pu", "3a", 0, 0, 0.5056], ["I", "9b", 0.0262, 0.6294, 0.2608], ["I", "9b", 0.064, 0.3343, 0.0945]]}}, "notes_on_the_results": {"notes": ["Through its 6 I, Na shares a face with 1 In, edges with 3 In, and corners with 3 In and 6 Pu. Through its 6 I, In1 shares a face with 1 Na, edges with 3 Pu, and corners with 3 Na and 6 In (In–I–In 115 to 121°). Through its 6 I, In2 shares a face with 1 Pu, edges with 3 Na, and corners with 6 In (In–I–In 115 to 121°) and 3 Pu. Through its 6 I, Pu shares a face with 1 In, edges with 3 In, and corners with 6 Na and 3 In.", "The magnetic order is undecided, since the lowest states are too close to rank with confidence.", "A distortion to a lower symmetry strains the crystal by up to 0.3% and shifts atoms by up to 0.01 Å, which is averaged out in the structure that is given.", "The band gap is indirect, from Γ to the zone-boundary point k = (0.5, 0, 0.5). Both edges of the gap belong to the majority spin. The least direct gap within one spin lies at the zone-boundary point k = (0.5, 0, 0.5). r²SCAN puts the filled 5f levels of plutonium too high and the empty ones too low, so the real gap may be much wider than r²SCAN's, as it was by 1.5 to 2 eV in our tests of three dioxides. Here k is in the reciprocal axes of the conventional cell."]}, "run_times": {"relaxation_and_ground_state": ["The learned potential PET-OMat, first guess at the structure, which DFT may not use (10 atoms): 9 s on 4 vCPUs (Intel Xeon).", "r²SCAN+rVV10 single point, 3 runs (10 atoms, spin-polarised): from 38 s (3×3×3 k-mesh, light settings) to 2.2 min (3×3×3 k-mesh) on 4 vCPUs (Intel Xeon), summing to 4.1 min.", "r²SCAN+rVV10 single point, 7 runs (spin-polarised): from 21 s (10 atoms, 4×4×4 k-mesh, light settings) to 9.8 min (20 atoms, 32 k-points, light settings) on 16 vCPUs (Intel Xeon), summing to 25 min.", "r²SCAN+rVV10 relaxation, 6 runs (spin-polarised): from 2.3 min (10 atoms, 98 k-points, 2 steps) to 71 min (20 atoms, 24 k-points, 15 steps) on 16 vCPUs (Intel Xeon), summing to 3.4 h.", "r²SCAN+rVV10 single point with band energies, 3 runs (10 atoms, spin-polarised): from 4.3 min (3×3×3 k-mesh, bands at 16 k-points) to 19 min (5×5×5 k-mesh, bands at 229 k-points) on 16 vCPUs (Intel Xeon), summing to 35 min.", "r²SCAN+rVV10+SOC single point with band energies (10 atoms, 3×3×3 k-mesh, bands at 16 k-points): 26 min on 16 vCPUs (Intel Xeon).", "Together these used 77 vCPU-hours."]}}